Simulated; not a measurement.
{"formula": "MnCr2S4", "space_group": "C2/m", "property": "altermagnetism and spin splitting", "method": {"name": "r²SCAN", "program": "dft", "known_error": "Its classing of a given order agreed with a second analysis for all 137 antiferromagnets in our tests, so it is as sure as the calculated order and structure."}, "notes": ["These values belong to the calculated collinear order, which may well not be the real one, and another order would have others.", "In the calculated order, spins are opposed in all of the Cr–Mn pairs at 3.00 Å and in all of the Cr–Cr pairs at 3.30 Å. The real crystal's pattern can be another.", "The remaining notes are on the crystal's structure and ground state.", "A real form can lie above another if it is made at high pressure or temperature. DFT can also misrank two forms, as r²SCAN puts rutile above anatase, and hcp Co above bcc.", "r²SCAN can choose the wrong magnetic order, or give one to a crystal that really has none."], "caution": "The crystal's structure or ground state is in some doubt; see the notes after the results.", "structure": {"cell": {"a": 13.149, "b": 3.504, "c": 5.971, "beta": 117.55}, "sites": [["Mn", "2a", 0, 0, 0], ["Cr", "4i", 0.2571, 0, 0.2411], ["S", "4i", 0.1299, 0, 0.7982], ["S", "4i", 0.3597, 0, 0.6995]], "relaxed_in": "r²SCAN", "starting_structure": "a calculated one from the Materials Project"}, "values": {"is_altermagnet": false, "largest_spin_moment_within_a_sphere_μB": 4.23}, "measured": ["Measured on Mn(CrS2)2 (Fd-3m): ordered moment 4.7 μB (powder, for Mn, 4.2 K, neutron diffraction)."], "ground_state": {"method": "r²SCAN", "program": "dft", "energy_above_hull_meV_per_atom": 32, "magnetic_order": "antiferromagnetic"}, "notes_on_the_results": {"notes": ["It isn't an altermagnet, since a translation takes one spin's atoms to the other's, which makes the two spins' bands the same at every k-point. None of the orders that were searched is one.", "The remaining notes are on the crystal's structure and ground state.", "The crystal lies 32 meV per atom above another structure of this formula, a measured one (COD 9012044) in space group Fd-3m.", "Without a U, the gap in r²SCAN of a compound with moments on an open d shell can be several times too narrow."]}}